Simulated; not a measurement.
{"formula": "HfO2", "space_group": "Pca2_1", "property": "point defect", "of": {"defect": "interstitial Ag"}, "method": {"name": "HSE06 supercell at one k-point, with the atoms relaxed from where r²SCAN left them after a search in PBEsol, and corrected for its size, with r²SCAN's changes of energy in a larger supercell of 192 atoms", "program": "VASP 6.6.1, with our DFT code for the band gap and the permittivities, and pydefect 0.10.1 for the correction", "known_error": "This sort of defect wasn't checked systematically, but donors' levels deeper than 0.1 eV were 0.3 eV from measured ones on average, and anion vacancies' 0.5 eV; those tests had no larger supercell and no relaxation in the hybrid. This method failed a later check on impurities of many sorts, though it would have passed without the cases in Ge. It missed 11 of 52 measured levels, and we allowed at most a fifth. With each missed one put at a band edge, it was off by 17% of the gap on average, and a guess of mid-gap by 24%. That leaves out 54 more, which it hadn't settled or hadn't been run for. Of the 33 in hosts other than Ge it missed 2, and was off by 9%, against that guess's 24%."}, "notes": ["Charges from +3 to −3 were calculated, in a supercell of 96 atoms whose images lie 10.5 Å apart. There, at one mean-value k-point, away from Γ, VASP relaxed 33 defect structures with PBEsol, and then, with r²SCAN, the best at each charge that the defect held. A relaxation stops, often at its first step in the second functional, once it is predicted to gain under 4 meV more in the first or 8 meV in the second, and that gain is counted. One that runs out of steps may have up to 50 meV left. The size correction (after Kumagai and Oba) uses a static permittivity of 19 to 24 by axis.", "VASP then relaxed the perfect cell and seven of the defect's structures in HSE06, on the same lattice. The perfect cell's atoms moved by up to 0.01 Å, which gained 0.02 eV, and the defect's structures were given the same moves beforehand. The valence-band top is the perfect cell's highest level, moved by r²SCAN's step from its k-point to the true top, and the gap of 6.1 eV is HSE06's by our DFT code. These values leave out spin–orbit coupling, which narrows the ground state's gap by 0.05 eV.", "The study in r²SCAN has these doubts. A charge more negative than −1 would be unusual for this defect, and isn't counted. Its last electrons may be trapped on the host's atoms beside it. Whether a charge more negative than −1 is stable isn't known, since that turns on an energy that this method can't give. The hybrid started only from its structures, so a level beside a charge of −2 isn't settled here either.", "Where Ag has a partly filled d or f shell, its levels are less sure, since its starting structures and spins are r²SCAN's, and a hybrid too can misplace such a shell.", "The remaining notes are on the crystal's structure and ground state.", "The gap in r²SCAN is typically 20 to 30% too narrow, by our tests."], "caution": "Some of these results are doubtful; see the notes after them.", "structure": {"cell": {"a": 5.247, "b": 5.031, "c": 5.06}, "sites": [["Hf", "4a", 0.0325, 0.233, 0], ["O", "4a", 0.133, 0.43, 0.3602], ["O", "4a", 0.2321, 0.9611, 0.7499]], "relaxed_in": "r²SCAN", "starting_structure": "a calculated one from the Materials Project"}, "values": {"host_band_gap_eV": 6.08, "stable_charges": [3, 2, 1, -1], "further_charges_may_be_stable": true, "transition_levels": [{"charges": "+3/+2", "above_valence_band_eV": 0.71, "below_conduction_band_eV": 5.37}, {"charges": "+2/+1", "above_valence_band_eV": 1.25, "below_conduction_band_eV": 4.84}, {"charges": "+1/-1", "above_valence_band_eV": 4.47, "below_conduction_band_eV": 1.61}]}, "ground_state": {"method": "r²SCAN", "program": "our DFT code", "energy_above_hull_meV_per_atom": 20, "magnetic_order": "none"}, "notes_on_the_results": {"notes": ["With r²SCAN, VASP also relaxed the states that are stable or nearly so in a larger supercell, of 192 atoms whose images lie 14.3 Å apart, and corrected them likewise. That changed their energies by +0.09 eV at +3, +0.01 eV at +2, −0.03 eV at +1, −0.07 eV at 0, −0.14 eV at −1, −0.15 eV at −2 and −0.17 eV at −3. HSE06 wasn't run in that cell, and its energies at those charges are given the same changes.", "As the Fermi level rises through the gap, the defect's charge seems to go from +3 to +2, then +1, then −1, then −2, then −3. (+3/+2) lies 0.71 eV above the valence-band top and 5.37 eV below the conduction-band bottom. (+2/+1) lies 1.25 eV above the valence-band top and 4.84 eV below the conduction-band bottom. (+1/−1) lies 4.47 eV above the valence-band top and 1.61 eV below the conduction-band bottom. It takes more than one electron at once (negative U), and there the charge 0 lies 0.28 eV higher. (−1/−2) isn't settled, and came out 5.38 eV above the valence-band top and 0.71 eV below the conduction-band bottom. (−2/−3) isn't settled, and came out 5.43 eV above the valence-band top and 0.66 eV below the conduction-band bottom.", "Counting from the valence-band top, the study from r²SCAN's energies, in the same gap, has (+3/+2) at 0.87 eV; (+2/+1) at 1.38 eV; (+1/−1) at 4.33 eV; (−1/−2) at 5.25 eV; (−2/−3) at 5.37 eV. Not all of that study's levels are settled.", "At a charge of +1, it has 6 O at 2.10 to 2.48 Å and 1 Hf at 2.56 Å. At a charge of +2, with one unpaired electron and 54% of the atoms' spin on one Ag and one O, it has 5 O at 2.00 to 2.34 Å. At a charge of −1, it has 5 O at 2.27 to 2.69 Å and 3 Hf at 2.49 to 2.55 Å, and one O atom has moved 1.4 Å away from it. At a charge of +3, it has 5 O at 1.92 to 2.34 Å. At a charge of −2, with one unpaired electron, it has 5 O at 2.34 to 2.81 Å and 4 Hf at 2.51 to 2.84 Å, and one O atom has moved 1.3 Å away from it.", "The defect's own relaxation in HSE06 gained 0.05 eV at +3, 0.02 eV at +2, 0.02 eV at +1, 0.02 eV at 0, 0.03 eV at −1, 0.02 eV at −2 and 0.03 eV at −3.", "The following capture's numbers are only for information, and aren't settled, since one of its two states isn't counted as stable. At a charge of −1 the defect can capture a hole from the valence-band top, which frees 4.20 eV. The atoms then move, by 3.4 amu^½ Å in mass-weighted distance, and give 1.02 eV to phonons, so the emission peaks at 3.17 eV. Of that relaxation, 0.32 eV is the correction for the cell's size, mostly for the ions' polarisation beyond it. The motion and its forces are only those within the cell. By the forces that set off that motion, the phonons' mean energy is 59 meV, and so the Huang–Rhys factor is 17. That makes the band 0.58 eV wide at half its height in the cold, and 0.64 eV at 300 K. The two states' parabolas cross 2.5 eV up, which is the classical barrier to capture without light. Any error in HSE06's gap passes into these energies. This capture is at the level (0/−1), 4.20 eV above the valence-band top and 1.89 eV below the conduction-band bottom. That isn't among the levels above, since the state at a charge of 0 misses being stable by 0.28 eV where it comes nearest. In that state, with one unpaired electron and 61% of the atoms' spin on one Ag and two Hf, it has 5 O at 2.20 to 2.61 Å and 3 Hf at 2.50 to 2.58 Å, and one O atom has moved 1.2 Å away from it.", "No charge more positive than +3 was calculated, though it may reach one, so a level may be missing. Each charge's spin was chosen in PBEsol, at a k-point that splits degenerate levels, so a higher one may be the true one. Only its likeliest places were calculated, so a lower one may have been missed. Only the nearest neighbours are listed, so longer bonds may be left out.", "HSE06 often makes so wide a gap too narrow, by a few tenths of an eV or, in the widest, by over 2 eV, so levels may lie further from one edge or both than is given, and one just inside the true gap may be missed.", "The remaining notes are on the crystal's structure and ground state.", "The crystal lies 20 meV per atom above another structure of this formula, a measured one (COD 1528988) in space group P2_1/c."]}, "run_times": {"this_property": ["Our DFT code, r²SCAN single point (12 atoms, 96 k-points): 13 s on 4 vCPUs (AMD EPYC).", "Our DFT code, HSE06 single point with band energies (12 atoms, 36 k-points, bands at 10 k-points): 60 s on 16 vCPUs (AMD EPYC).", "Our DFT code, r²SCAN single point with band energies (12 atoms, 128 k-points, bands at 4 k-points): 17 s on 4 vCPUs (AMD EPYC).", "Our DFT code, r²SCAN DFPT Γ-point phonons, permittivity and Born charges with their ground state (12 atoms, 96 k-points, further k-points of its own for the field's response): 32 s on 16 vCPUs (AMD EPYC).", "pydefect, finite-size charge corrections, 49 runs: 2 to 4 s each on 4 vCPUs (AMD EPYC), summing to 2.4 min.", "Its runs, timed or not, include those on the perfect crystal, and the semilocal search for the defect's structures."]}}